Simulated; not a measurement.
{"formula": "KFeO2", "space_group": "Pbca", "property": "relaxed structure and ground state", "method": {"name": "RPBE", "program": "dft", "in_general": "The crystal is relaxed with density functional theory in a plane-wave PAW code, using RPBE, a GGA functional, with spin. DFT starts from a learned potential's guess (PET-MAD or PET-OMat) where that lies near the starting structure, and from the starting structure too where the guess goes far. A few collinear magnetic orders are tried wherever a moment survives, and the relaxation keeps the starting symmetry unless such an order lowers it. All this is at 0 K, for perfectly ordered crystals, without zero-point energy, spin–orbit coupling, a Hubbard U or long-range dispersion forces."}, "values": {"volume_Å3_per_atom": 16.83, "density_g_per_cm3": 3.13, "formation_energy_eV_per_atom": -1.44, "band_gap_eV": 1.86, "least_direct_gap_eV": 1.86, "magnetic_order": "antiferromagnetic", "net_spin_moment_μB_per_formula_unit": 0.0, "largest_atomic_spin_moment_μB": 3.29}, "structure": {"cell": {"a": 5.742, "b": 11.52, "c": 16.285}, "sites": [["K", "8c", 0.2118, 0.2355, 0.1845], ["K", "8c", 0.2422, 0.0092, 0.5605], ["Fe", "8c", 0.2295, 0.2363, 0.4354], ["Fe", "8c", 0.2645, 0.5099, 0.8106], ["O", "8c", 0.0496, 0.5165, 0.2172], ["O", "8c", 0.0518, 0.703, 0.0102], ["O", "8c", 0.1523, 0.5943, 0.395], ["O", "8c", 0.1833, 0.1633, 0.8461]], "relaxed_in": "RPBE", "starting_structure": "a measured one from the Crystallography Open Database", "before_relaxation": {"space_group": "Pbca", "cell": {"a": 5.577, "b": 11.227, "c": 15.89}, "sites": [["K", "8c", 0.184, 0.238, 0.18], ["K", "8c", 0.242, 0.008, 0.572], ["Fe", "8c", 0.215, 0.237, 0.435], ["Fe", "8c", 0.243, 0.506, 0.817], ["O", "8c", 0.068, 0.519, 0.216], ["O", "8c", 0.091, 0.711, 0.017], ["O", "8c", 0.157, 0.584, 0.404], ["O", "8c", 0.218, 0.169, 0.839]]}}, "measured": ["Measured at an unlisted temperature: a = 5.577 Å, b = 11.227 Å and c = 15.890 Å (Tomkowicz and Szytuła, Journal of Physics and Chemistry of Solids 38, 1117, 1977; COD 1530885). The relaxed volume is 8.3% larger. In the measured cell, the relaxed fractional coordinates put every atom within 0.26 Å of its measured place. One K atom's nearest neighbours in the measured crystal include O at 2.82 Å, and in the relaxed one those two lie 3.29 Å apart."], "notes_on_the_results": {"notes": ["Relaxed KFeO₂: space group Pbca, 64 atoms in the primitive cell, 16.83 Å³ per atom, 3.13 g/cm³", "Neighbours: K1 has 8 O at 2.88 to 3.41 Å and 1 Fe at 3.39 Å [1 more O at 3.58 Å]. K2 has 6 O (5 at 2.74 to 3.03 and 1 at 3.45 Å), 1 Fe at 3.32 Å and 4 K at 3.42 to 3.57 Å [2 more O at 3.61 to 3.66 Å]. Fe1 and Fe2 have 4 O at 1.88 to 1.89 Å [FeO₄ tetrahedron]. O1 has 2 Fe at 1.88 Å (135° apart) and 4 K (2 at 2.80 to 2.92 and 2 at 3.34 to 3.41 Å). O2 and O3 have 2 Fe at 1.88 to 1.89 Å (136 to 143° apart) and 3 K at 2.74 to 3.17 Å. O4 has 2 Fe at 1.88 Å (143° apart) and 4 K at 2.88 to 3.45 Å. The shortest Fe–Fe distance is 3.48 Å.", "DFT ends in this structure both from the starting structure and from a learned potential's guess.", "Formation energy: −1.440 eV per atom, from bcc K (space group Im-3m), ferromagnetic bcc Fe (space group Im-3m) and O₂ molecules.", "Magnetism: antiferromagnetic, with no net moment. Spins are opposed in all of the Fe2–Fe2 pairs at 3.48 Å and in all of the Fe1–Fe2 pairs at 3.50 Å. The spins form alternating (120) layers, 2.0 Å apart. The pairs that O bridges at over 140° are Fe–O–Fe at 3.57 Å (143°), all opposed. The moments within atomic spheres, whose radii are about 0.4 of each atom's shortest bond and so grow with it, are Fe1 ±3.28, Fe2 ±3.29 μB.", "This is the lowest state found from 86 collinear starts. On the structure relaxed from parallel spins, rougher runs with fewer k-points give the states these energies in meV per Fe, by the share of pairs that are opposed: this order (all of Fe2–Fe2 at 3.51 Å, all of Fe1–Fe2 at 3.53 Å and all at 3.58 Å), −525; all of Fe2–Fe2 at 3.51 Å, half of Fe1–Fe2 at 3.53 Å and all at 3.58 Å, −468; all of Fe2–Fe2 at 3.51 Å, 3/4 of Fe1–Fe2 at 3.53 Å and 3/4 at 3.58 Å, −466; parallel, 0. With each relaxed and with the full k-points, this state lies 576 meV per Fe below parallel spins. The list leaves out further states, from −438 up.", "Band gap (RPBE): 1.86 eV, direct, at the zone-boundary point k = (0.5, 0, 0). The conduction bands are as low at the zone-boundary point k = (0.5, 0, 0.5), to within 0.01 eV. Here k is in the reciprocal axes of the conventional cell."]}, "run_times": {"this_calculation": ["The learned potential PET-OMat, first guess at the structure, which DFT may not use (64 atoms): 15 s on 4 vCPUs (AMD EPYC).", "RPBE single point, 3 runs (64 atoms): from 51 s (16 k-points, light settings) to 82 s (8 k-points, spin-polarised) on 4 vCPUs (AMD EPYC), summing to 3.5 min.", "RPBE single point, 89 runs (spin-polarised): from 18 s to 1.9 min (both of those: 64 atoms, 16 k-points, light settings) on 16 vCPUs, summing to 64 min.", "RPBE relaxation, 3 runs (64 atoms, spin-polarised): from 44 s (8 k-points, 5 steps) to 2.8 min (24 k-points, 7 steps) on 16 vCPUs, summing to 4.6 min.", "RPBE single point with band energies, 2 runs (64 atoms, 40 k-points, spin-polarised): 3.3 min (bands at 40 k-points) and 6.2 min (bands at 39 k-points) on 16 vCPUs.", "Together these used 21 vCPU-hours."]}}